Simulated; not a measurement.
{"formula": "HfMoO4", "space_group": "C2/m", "property": "lattice thermal conductivity", "of": {"temperature_K": 600}, "method": {"name": "the phonons' Boltzmann equation with three-phonon, four-phonon and isotope scattering but none by spins, and wave-like tunnelling between branches, on forces from r²SCAN+U", "program": "The DFT code, phono3py 4.13 and FourPhonon 1.3, with our own scripts for the force constants", "known_error": "In our test of r²SCAN near 300 K on 44 crystals that are bonded in three dimensions, it lay typically 13% above single crystals' measured values and 50% above polycrystals', and one in ten was off by a factor of 2. None of those was a metal or a magnet, or held hydrogen."}, "notes": ["The crystal is taken as perfectly ordered, and any mixing of its elements on one kind of site, as in a solid solution, would usually lower the conductivity, and greatly if their masses differ widely.", "The conductivity is a mean over directions, for the perfect lattice as it is at 0 K, whether or not that survives to this temperature.", "The force constants were fitted to the forces in 118 randomly displaced supercells, with Born charges found by perturbation theory with PBEsol+U, on the crystal as relaxed in that, with a U of 4.38 eV on Mo.", "The strongest bonds set the cubic forces' share, which says little of a loosely held atom.", "The carriers' medians are weighted by the heat that each mode carries, and that of the free path needn't be the product of the other two. These medians follow whichever modes still carry the heat, so more scattering can raise them.", "The carriers' speed along a direction is only its part that way, and the figures that name no direction are of the mean.", "Branches are counted from the lowest at each wavevector.", "The phonons' mesh has 1,666 wavevectors, and a listed mode's share of the heat is that of all its equivalent wavevectors together. The modes nearest Γ also stand for the longer waves that the mesh misses, so their shares, and those of the lowest frequencies, depend on the mesh.", "Tunnelling between branches is in the conductivity, and is left out of the shares of the heat and of the medians.", "The grains' walls are taken to scatter every phonon. The values by axis within one grain have the bulk crystal's tunnelling.", "An element's sites are numbered in the order in which the structure lists them.", "The heat capacity and the diffusivity too are the vibrations' alone.", "Wavevectors q are in the reciprocal axes of the conventional cell.", "The values leave out spin–orbit coupling.", "The remaining notes are on the crystal's structure and ground state.", "The gap in r²SCAN+U may be too narrow, but a U on Mo or W can also open a gap in a crystal that is really a metal.", "r²SCAN+U can choose the wrong magnetic order, or give one to a crystal that really has none.", "With a U, an order of the d orbitals can distort a crystal far more than it really does."], "caution": "The crystal's structure or ground state is in some doubt; see the notes after the results.", "structure": {"cell": {"a": 6.747, "b": 6.711, "c": 3.216, "beta": 91.38}, "sites": [["Hf", "2a", 0, 0, 0], ["Mo", "2d", 0, 0.5, 0.5], ["O", "4h", 0, 0.1975, 0.5], ["O", "4i", 0.3098, 0, 0.0119]], "relaxed_in": "r²SCAN+U (U = 2.7 eV on Mo)", "starting_structure": "a calculated one from the Alexandria database"}, "values": {"conductivity_W_per_m_K": 11, "conductivity_by_axis_W_per_m_K": {"a": 8.0, "b": 9.6, "c": 16}, "isotopically_pure_conductivity_W_per_m_K": 11, "conductivity_in_100_nm_grains_W_per_m_K": 8.0, "conductivity_by_axis_within_one_100_nm_grain_W_per_m_K": {"a": 5.3, "b": 6.8, "c": 12}, "frequency_below_which_heat_is_carried_in_100_nm_grains_cm-1": {"50%": 113, "90%": 293}, "percent_of_heat_by_the_lowest_three_branches_in_100_nm_grains": 64, "lattice_thermal_diffusivity_mm2_per_s": 3.6, "isochoric_heat_capacity_MJ_per_m3_K": 3.16, "heat_carriers": {"median_free_path_nm": 19, "median_speed_km_per_s": 3.4, "median_lifetime_ps": 5.1, "percent_of_heat_capacity_that_carries_half_the_heat": 1.9}, "heat_carriers_along_the_best_direction": {"median_speed_km_per_s": 3.3, "median_lifetime_ps": 3.6, "percent_of_heat_capacity_that_carries_half_the_heat": 1.7}, "heat_carriers_along_the_worst_direction": {"median_speed_km_per_s": 2.6, "median_lifetime_ps": 7.4, "percent_of_heat_capacity_that_carries_half_the_heat": 0.51}, "frequency_below_which_heat_is_carried_cm-1": {"50%": 88, "90%": 262}, "percent_of_heat_by_frequency_cm-1": {"0 to 50": 23, "50 to 100": 33, "100 to 150": 18, "150 to 200": 9, "200 to 250": 6, "250 to 300": 4, "300 to 350": 3, "over 350": 4}, "percent_of_heat_by_branch": {"1": 26, "2": 26, "3": 22, "4": 6, "5": 4, "6": 3, "7 to 18": 12}, "modes_that_carry_the_most_heat": [{"branch": 2, "at": "q = (1/7, 0, 0)", "equivalent_wavevectors": 2, "frequency_cm-1": 24, "speed_km_per_s": 3.3, "lifetime_ps": 160, "percent_of_heat": 2.2}, {"branch": 3, "at": "q = (0, 0, 1/17)", "equivalent_wavevectors": 2, "frequency_cm-1": 49, "speed_km_per_s": 8.0, "lifetime_ps": 34, "percent_of_heat": 2.1}, {"branch": 2, "at": "q = (0, 1/7, 0)", "equivalent_wavevectors": 2, "frequency_cm-1": 25, "speed_km_per_s": 3.4, "lifetime_ps": 130, "percent_of_heat": 1.9}, {"branch": 1, "at": "q = (0, 0, 1/17)", "equivalent_wavevectors": 2, "frequency_cm-1": 21, "speed_km_per_s": 3.5, "lifetime_ps": 160, "percent_of_heat": 1.9}, {"branch": 2, "at": "q = (0, 0, 1/17)", "equivalent_wavevectors": 2, "frequency_cm-1": 21, "speed_km_per_s": 3.5, "lifetime_ps": 120, "percent_of_heat": 1.5}, {"branch": 1, "at": "q = (1/7, 1/7, 0)", "equivalent_wavevectors": 4, "frequency_cm-1": 34, "speed_km_per_s": 3.2, "lifetime_ps": 65, "percent_of_heat": 1.4}, {"branch": 1, "at": "q = (1/7, 0, 0)", "equivalent_wavevectors": 2, "frequency_cm-1": 16, "speed_km_per_s": 2.3, "lifetime_ps": 210, "percent_of_heat": 1.4}, {"branch": 1, "at": "q = (0, 1/7, 1/17)", "equivalent_wavevectors": 4, "frequency_cm-1": 27, "speed_km_per_s": 3.0, "lifetime_ps": 76, "percent_of_heat": 1.4}], "heat_capacity_weighted_anharmonic_linewidth_percent_of_frequency": 3.1, "cubic_forces_at_classical_thermal_displacements_percent_of_harmonic": 20, "four_phonon_percent_of_heat_carrying_phonons_scattering": 9, "tunnelling_percent_of_conductivity": 4}, "ground_state": {"method": "r²SCAN+U", "program": "dft", "energy_above_hull_meV_per_atom": 56, "magnetic_order": "antiferromagnetic"}, "notes_on_the_results": {"notes": ["The forces are those of the antiferromagnetic state that was calculated, at 0 K. Its spins or orbitals then have less symmetry than the crystal, so the fit averages the force constants over their domains, and misses the harmonic forces by 1.5%. Heat that the spins carry is left out, and so is their scattering of phonons. That scattering would lower the lattice's part, above all where the spins are disordered. In our test at 300 K, MnF₂, MnO and MnTe, and NiO and Fe₂O₃ with a U, came out at 0.7 to 1.4 times their measured conductivities, but Cr₂O₃ at 3.4 times.", "The conductivity would be 9% higher without four-phonon scattering, and unchanged in the relaxation-time approximation.", "Our own correction for the longest sound waves, which phono3py's mesh samples poorly, gives 10% of the conductivity.", "Tunnelling isn't calculated again for the mean values without four-phonon scattering, with one isotope of each element and in grains, but is held at 0.46 W/(m K).", "By the fitted force constants, the lowest optical mode at Γ is 121 cm⁻¹, moving the atoms mostly along c, with 48% of its kinetic energy on Mo, 41% on Hf and 11% on O; and the lowest mode of the waves that double the cell, at q = (1, 0, 1/2), is 47 cm⁻¹, moving the atoms mostly along b, with 82% of its kinetic energy on Hf and 18% on O (10% on O2).", "A separate calculation of its harmonic spectrum, by frozen waves, found no imaginary mode at its own wavevectors.", "The remaining notes are on the crystal's structure and ground state.", "The crystal's relaxation began in space group Cmmm with 6 atoms in the primitive cell, and didn't keep that symmetry.", "A U works against bonds between atoms of Mo or W, and favours moments in their place: in our tests with r²SCAN, it removed the pairs of MoO₂'s measured structure, and took the real La₂Mo₂O₇ from 9 to 67 meV per atom above the hull. Here such atoms have moments and lie near enough to bond, so those moments, the structure and any gap may be false, and the crystal may seem more stable than it is."]}, "run_times": {"this_property": ["Drawing of randomly displaced supercells: 2 s on 4 vCPUs (Intel Xeon).", "r²SCAN+U single point, 122 runs (spin-polarised): from 18 s (36 atoms, 12 k-points) to 1.9 min (60 atoms, 3×3×3 k-mesh) on 16 vCPUs (AMD EPYC), summing to 87 min.", "PBEsol+U single point, 4 runs (12 atoms, spin-polarised): from 9 s (32 k-points, light settings) to 17 s (70 k-points) on 4 vCPUs (AMD EPYC), summing to 50 s.", "PBEsol+U search for the lowest filling of the orbitals, 2 runs (12 atoms, 18 k-points, spin-polarised, light settings): 5 to 25 s each on 4 vCPUs (AMD EPYC).", "PBEsol+U relaxation, 2 runs (12 atoms, spin-polarised): 18 s (70 k-points, 8 steps) and 22 s (256 k-points, 2 steps) on 16 vCPUs (AMD EPYC).", "PBEsol+U single point with band energies, 3 runs (12 atoms, 256 k-points, spin-polarised): from 16 s (bands at 30 k-points) to 27 s (bands at 213 k-points) on 16 vCPUs (AMD EPYC), summing to 64 s.", "PBEsol+U DFPT permittivity and Born charges with their ground state (12 atoms, 96 k-points, 384-point k-mesh for the field's response in a reduced basis, spin-polarised): 3.8 min on 16 vCPUs (AMD EPYC).", "phono3py and FourPhonon, phonon Boltzmann transport with three-phonon scattering and randomly sampled four-phonon processes, after a fit of force constants to given forces (6 atoms, 1,666 three-phonon q-points): 5.2 min on 16 vCPUs (AMD EPYC).", "Together these used 26 vCPU-hours."]}}